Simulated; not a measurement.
{"formula": "MgI2", "space_group": "P-3m1", "property": "relaxed structure and ground state", "method": {"name": "PBEsol", "program": "VASP 6.6.1", "in_general": "The crystal is relaxed with density functional theory in VASP, a plane-wave PAW code, using PBEsol, a GGA functional, with spin. DFT starts from a learned potential's guess (PET-MAD or PET-OMat) where that lies near the starting structure, and from the starting structure too where the guess goes far. A few collinear magnetic orders are tried wherever a moment survives, and the relaxation keeps the starting symmetry unless such an order lowers it. All this is at 0 K, for perfectly ordered crystals, without zero-point energy, spin–orbit coupling, a Hubbard U or long-range dispersion forces. VASP gives the energies, forces and stresses, and our own optimiser moves the atoms and the cell, with the stress corrected for the finite cutoff.", "caveats": ["Spin–orbit coupling, which is left out, may narrow this gap. In our tests on 207 iodides, pooled over methods from PBE and r²SCAN to hybrids and G₀W₀, it took 0.2 eV off the gap in the median, and up to 0.5."]}, "values": {"volume_Å3_per_atom": 34.65, "density_g_per_cm3": 4.44, "formation_energy_eV_per_atom": -1.06, "band_gap_eV": 3.51, "least_direct_gap_eV": 3.69, "magnetic_order": "none"}, "structure": {"cell": {"a": 4.131, "c": 7.032}, "sites": [["Mg", "1a", 0, 0, 0], ["I", "2d", "1/3", "2/3", 0.2375]], "relaxed_in": "PBEsol", "starting_structure": "a measured one from the Crystallography Open Database", "before_relaxation": {"space_group": "P-3m1", "cell": {"a": 4.154, "c": 6.862}, "sites": [["Mg", "1a", 0, 0, 0], ["I", "2d", "1/3", "2/3", 0.2424]]}}, "measured": ["Measured at 150 K: a = 4.154 Å and c = 6.862 Å (Brogan et al., Acta Crystallographica C, 2003; COD 2013551). The relaxed volume is 1.4% larger. In the measured cell, the relaxed fractional coordinates put every atom within 0.04 Å of its measured place."], "notes_on_the_results": {"notes": ["Relaxed MgI₂: space group P-3m1, 3 atoms in the primitive cell, 34.65 Å³ per atom, 4.44 g/cm³", "Neighbours: Mg has 6 I at 2.91 Å [MgI₆ octahedron]. I has 3 Mg at 2.91 Å.", "The strongest bonds, judged by their lengths, form layers, and the shortest contact between those is I–I at 4.40 Å.", "Formation energy: −1.060 eV per atom, from hcp Mg (space group P6_3/mmc) and solid I₂ (space group Cmce).", "Magnetism: no moments survive from a start with parallel spins.", "Band gap (PBEsol): 3.51 eV, indirect, from Γ to a point near k = (0, 0.48, 0.32). The least direct gap is 3.69 eV, at Γ. Spin–orbit coupling, which is left out, may narrow this gap. In our tests on 207 iodides, pooled over methods from PBE and r²SCAN to hybrids and G₀W₀, it took 0.2 eV off the gap in the median, and up to 0.5. Here k is in the reciprocal axes of the conventional cell."]}, "run_times": {"this_calculation": ["VASP, PBEsol single point (3 atoms, 75 k-points, spin-polarised, light settings): 12 s on 16 vCPUs (AMD EPYC).", "The learned potential PET-OMat, finite-difference Hessian to precondition DFT's relaxation, 2 runs (3 atoms): 9 s each on 4 vCPUs (AMD EPYC).", "VASP, PBEsol relaxation, 2 runs (3 atoms, 3 steps): 22 s (75 k-points) and 28 s (243 k-points) on 16 vCPUs (AMD EPYC).", "VASP, PBEsol single point with band energies (3 atoms, 144 k-points, bands at 95 k-points): 21 s on 16 vCPUs (AMD EPYC).", "Together these used 23 vCPU-minutes."]}}